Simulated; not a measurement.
{"formula": "ZnGa2O4", "space_group": "Fd-3m", "property": "the gap's shift by zero-point motion and by warming, and its slope", "method": {"name": "the gap with temperature, starting from the crystal as relaxed in r²SCAN", "program": "VASP 6.6.1; our DFT code; the learned potential PET-OMAD; the learned potential PET-MAD", "settings": {"functional": "r2SCAN"}, "run_in": "r²SCAN", "by_quantity": ["band gap: r²SCAN's gap plus its shift to 300 K, by r²SCAN's harmonic phonons, and in part a learned potential's expansion of a structure that it relaxed and DFT didn't", "slope of the gap with temperature, zero-point shift of the gap: r²SCAN's harmonic phonons, and in part a learned potential's expansion of a structure that it relaxed and DFT didn't"], "in_general": "Second-order perturbation theory (Allen, Heine and Cardona, non-adiabatic) shifts the ground state's band edges by PBEsol's or r²SCAN's harmonic phonons, corrected for long polar waves. Thermal expansion comes from a learned potential, which relaxes the crystal itself, and its effect from the ground state's method. Anharmonicity, spin–orbit coupling and excitons are omitted. PBE's zero-point shifts mostly lie within 25% of measured ones (Miglio and others, 2020), and slopes are usually too gentle. A run that names no functional takes r²SCAN where the tool allows that for the crystal, and otherwise PBEsol. In our tests on 15 crystals, r²SCAN's zero-point shifts were 40% over measured ones at the median. PBEsol's shifts are ABINIT's or Quantum ESPRESSO 7.5's, with our own pseudopotentials. r²SCAN's are VASP's, from displaced supercells. Our scripts join the sums and work out α, the expansion, supercells' force constants and, outside ABINIT, the longest waves."}, "caution": "Some of these results are doubtful; see the notes after them.", "values": {"zero-point_shift_of_the_gap_with_r²SCAN's_phonons_in_meV": -446, "shift_of_the_gap_at_300_K_from_the_static_crystal's_with_r²SCAN's_phonons_in_meV": -533, "change_of_the_gap_with_temperature_near_300_K_with_r²SCAN's_phonons_in_meV/K": -0.607, "change_of_the_gap_with_temperature_near_300_K_at_a_fixed_lattice_with_r²SCAN's_phonons_in_meV/K": -0.453, "zero-point_shift_of_the_gap_at_a_fixed_lattice_with_r²SCAN's_phonons_in_meV": -388, "shift_of_the_gap_at_300_K_at_a_fixed_lattice_with_r²SCAN's_phonons_in_meV": -451, "band_gap_at_300_K_with_r²SCAN's_phonons_in_eV": 2.7, "Fröhlich_coupling_α_of_the_more_strongly_coupled_carrier_with_r²SCAN's_phonons": 3.3}, "structure": {"origin_choice": 2, "cell": {"a": 8.328}, "sites": [["Zn", "8a", 0.125, 0.125, 0.125], ["Ga", "16d", 0.5, 0.5, 0.5], ["O", "32e", 0.2616, 0.2616, 0.2616]], "relaxed_in": "r²SCAN", "starting_structure": "a calculated one from the Materials Project"}, "notes_on_the_results": {"notes": ["The gap with temperature, by the non-adiabatic theory of Allen, Heine and Cardona in VASP, with r²SCAN's electrons and harmonic phonons in the ground state's own cell. Between the ground state's band edges this calculation has a gap of 3.23 eV.", "At a fixed lattice, zero-point motion moves the valence edge (at a point near k = (0.56, 0.56, 0)) by +253 meV and the conduction edge (at Γ) by −134, and so the gap by −388. At 300 K these are +288, −163 and −451 meV.", "For comparison, the long-range field of polar phonons alone would bind a hole by 257 meV (α = 3.3, with ⟨√m⟩² = 2.4 electron masses), and an electron by 87 meV (α = 1.1, with ⟨√m⟩² = 0.27 electron masses). That is Fröhlich's αħω, with ε∞ = 3.8, ε₀ = 10.2 and a mean polar phonon of 79 meV. The Born charges and ε∞ are by perturbation theory in our DFT code, with r²SCAN.", "The phonons' mean energy is 47 meV. The atoms' root mean square displacements along one axis at 0 and 300 K are, in pm: O 5.0 and 6.5; Zn 3.9 and 6.8; Ga 3.5 and 6.0.", "The thermal expansion is by the quasi-harmonic approximation to first order, in the learned potential PET-OMAD, on a structure that the potential relaxed and DFT didn't. Put on the ground state's own cell, it changes the volume by +0.81% at 0 K and +1.14% at 300 K. In r²SCAN that moves the gap by −58 and −81 meV, with a slope of −0.154 meV/K near 300 K. A second learned potential, PET-MAD, gives its own expansion, likewise of a structure that it relaxed, by which the gap in r²SCAN moves by −56 and −78 meV, with a slope of −0.144 meV/K. Such potentials' expansions are typically 10 to 20% off measurement.", "In all, the gap lies −446 meV from the static crystal's at 0 K, and −533 meV at 300 K. Near 300 K it changes by −0.607 meV/K: −0.453 by vibrations and −0.154 by expansion. With r²SCAN's static gap of 3.24 eV, that leaves 2.70 eV at 300 K.", "The phonons were calculated in one supercell, of 112 atoms and with one wave vector for its electrons, and interpolated to a mesh of 14×14×14, with a correction for longer polar waves. Halving that mesh moves the shifts at 0 and 300 K by 23 and 22 meV, and the slope by 0.01 meV/K. The sum's broadening, of 20 meV, makes the polar phonons' part of the slope a tenth or two too steep."], "on_the_method": {"caveats": ["A second learned potential, PET-MAD, gives its own expansion, likewise of a structure that it relaxed, by which the gap in r²SCAN moves by −56 and −78 meV, with a slope of −0.144 meV/K. Such potentials' expansions are typically 10 to 20% off measurement."]}}, "run_times": {"this_calculation": ["Our DFT code, r²SCAN single point, 8 runs (14 atoms): from 4 s (4×4×4 k-mesh) to 6 s (7×7×7 k-mesh) on 4 vCPUs (Intel Xeon), summing to 46 s.", "Our DFT code, r²SCAN DFPT permittivity and Born charges with their ground state (14 atoms, 4×4×4 k-mesh, 6×6×6 k-mesh for the field's response in a reduced basis): 2.1 min on 4 vCPUs (Intel Xeon).", "The learned potential PET-OMAD, relaxation, and quasi-harmonic phonons in supercells (14-atom unit cell): 64 s on 4 vCPUs (AMD EPYC).", "Our DFT code, r²SCAN single point with band energies, 8 runs (14 atoms, 4×4×4 k-mesh): from 3 s (bands at 1 k-point) to 7 s (bands at 24 k-points) on 4 vCPUs, summing to 45 s.", "The learned potential PET-MAD, relaxation, and quasi-harmonic phonons in supercells (14-atom unit cell): 64 s on 4 vCPUs (AMD EPYC)."]}}